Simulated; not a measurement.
{"formula": "Ag3PS4", "space_group": "P-43n", "property": "spin–orbit splittings at the band edges", "method": {"name": "r²SCAN with spin–orbit coupling", "program": "dft", "known_error": "In our tests on 11 semiconductors with no atom heavier than tellurium, r²SCAN's split-off energies were typically 5% under the measured ones (in Carrier and Wei, arXiv:cond-mat/0403409), while its gaps are usually too narrow, and its spin splittings have had only one test against measurement (Sakano et al., arXiv:1205.3005)."}, "notes": ["The bands, and so the gap, were made self-consistent with spin–orbit coupling, with no atom moved.", "The remaining notes are on the crystal's structure and ground state.", "r²SCAN puts Cu's and Ag's filled d levels too high, so such a compound's gap is typically 0.6 to 1.1 eV too narrow, and can close."], "values": {"r²SCAN_gap_without_the_coupling_eV": 1.21, "r²SCAN_gap_with_the_coupling_eV": 1.2, "valence_top_at": "M", "conduction_bottom_at": "Γ", "valence_spin_splitting_meV": 0, "valence_spin_splitting_coefficient_α_eV_Å": "under 0.05", "conduction_spin_splitting_meV": 0, "conduction_spin_splitting_coefficient_α_eV_Å": "under 0.05"}, "measured": ["Measured on Ag3PS4 (Pmn21): band gap 2.43 eV (powder, diffuse reflectance)."], "structure": {"cell": {"a": 6.926}, "sites": [["Ag", "6c", 0.25, 0.5, 0], ["P", "2a", 0, 0, 0], ["S", "8e", 0.1718, 0.1718, 0.1718]], "relaxed_in": "r²SCAN", "starting_structure": "a calculated one from the Open Quantum Materials Database"}, "ground_state": {"method": "r²SCAN", "program": "dft", "energy_above_hull_meV_per_atom": 27, "magnetic_order": "none"}, "notes_on_the_results": {"notes": ["Without the coupling, neither edge is a threefold level that lies clear of the other bands, so no split-off energy is given.", "Spins at the valence edge: the band's two branches lie within 1 meV of each other. Near M they have no splitting that is linear in k, or one with a coefficient under 0.05 eV Å.", "Spins at the conduction edge: the band's two branches lie within 1 meV of each other. Near Γ they have no splitting that is linear in k, or one with a coefficient under 0.05 eV Å.", "The remaining notes are on the crystal's structure and ground state.", "The crystal lies 27 meV per atom above another structure of this formula, a measured one (COD 1510028) in space group Pmn2_1."]}, "run_times": {"this_property": ["r²SCAN+SOC single point with band energies (16 atoms, 32 k-points, with a search for the band edges over many further k-points): 40 s on 16 vCPUs (AMD EPYC)."]}}